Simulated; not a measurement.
{"material": "amorphous P₀.₅Si₀.₅O₁.₃₇N₀.₅₉ on GaN", "family": "amorphous insulators on GaN and silicon carbide", "design": {"channel": "GaN", "host": "P", "guest": "Si", "share": 0.5, "nitrogen": 0.3}, "what": "one periodic stack of amorphous P₀.₅Si₀.₅O₁.₃₇N₀.₅₉ and GaN(0001), with two interfaces", "formula": "Ga120H18N147O63P21Si21", "method": "Quenched from the melt with the learned potential PET-MAD, and partly relaxed in r²SCAN with the channel's inner planes held. The barriers use this stack's line-up, HSE06 edges for the channel, and dielectric-dependent PBE0 edges for the vibrating glass. The channel is two mirrored halves, whose backs are capped with hydrogen and face each other across a gap.", "check_against_measurements": {"summary": "Barriers for holes were compared with 18 photoemission values from three groups, mostly of simple oxides on GaN. A change of insulator within one group's values was 0.63 eV off, against 1.03 eV for predicting no change, but among the metal oxides alone it was hardly better than predicting no change. Barriers for electrons failed the same check (1.6 eV off, no better than no change), and oxynitrides, the interface's own dipole and the other properties are unchecked.", "properties": {"barrier for holes": {"bar": "missed, with an error in a change of 0.63 eV, where 0.5 was allowed and predicting no change gives 1.03", "least_change_taken_as_resolved": "0.65 eV"}}, "failed": {"barrier for electrons": "an error in a change of 1.63 eV, against a bar of 0.50 and 1.60 for predicting no change"}}, "known_limit": "Against 12 measured cases on GaN and SiC, ten of this method's conduction edges were within about 0.8 eV, as often high as low. MgO's was about 3 eV too low, and that of an oxide of Al and Ti 1.5 eV too high. So a change in the barrier for electrons between insulators was no better than predicting none.", "caveats": ["By our own rule, a cell is partly crystallised if its cations' strongest Bragg peak is over half a perfect crystal's. Glassy ones have 0.15 to 0.4 of it, and some lie between.", "The hybrid's gaps of these glasses can miss those of real films by about 2 eV either way. Silica's is 9.9 eV against a measured 8.9 (Afanas'ev and Stesmans, 2000), and MgO's barriers on GaN are 2.3 eV for holes and 0.1 for electrons, against a measured 1.2 and 2.8 (Supardan and colleagues, 2019)."], "against_photoemission": "This very pair wasn't compared. In the check's SiO₂ on GaN, the barrier for holes is within 0.1 eV of the median of 2 series of measurements (whose values span 1.2 eV). Nitrogen moves the valence edge, and this design may miss by another amount.", "quench_ps": 14.1, "partly_crystallised": false, "strongest_bragg_peak_of_the_cations": 0.251, "barriers_ev": {"electrons": 3.445, "holes": 0.509}, "r2scan_gap_at_one_k_point_ev": 1.438, "largest_force_left_ev_angstrom": 0.109, "structure_from_learned_potential": {"lattice_angstrom": [[9.567, 5.524, 0.0], [-9.567, 5.524, 0.0], [0.0, 0.0, 47.572]], "sites_fractional": [["Ga", 0.0065, 0.4988, 0.5923], ["Ga", 0.1772, 0.8378, 0.5907], ["Ga", 0.0008, 0.0034, 0.5906], ["Ga", 0.1686, 0.3336, 0.585], ["Ga", 0.3345, 0.6622, 0.5929], ["Ga", 0.3232, 0.1578, 0.5866], ["Ga", 0.4963, 0.4947, 0.5899], ["Ga", 0.6645, 0.8296, 0.5896], ["Ga", 0.5066, 0.9961, 0.5905], ["Ga", 0.6591, 0.3244, 0.5887], ["Ga", 0.8319, 0.6647, 0.592], ["Ga", 0.8378, 0.167, 0.5858], ["N", 0.1683, 0.6635, 0.5775], ["N", 0.344, 0.0003, 0.5754], ["N", 0.1611, 0.1649, 0.5734], ["N", 0.335, 0.501, 0.5752], ["N", 0.4979, 0.8289, 0.577], ["N", 0.4949, 0.3277, 0.5761], ["N", 0.666, 0.6635, 0.5771], ["N", 0.831, 0.9947, 0.5758], ["N", 0.6684, 0.164, 0.5757], ["N", 0.8331, 0.4951, 0.5797], ["N", 0.002, 0.8319, 0.5788], ["N", 0.0025, 0.3372, 0.575], ["Ga", 0.1675, 0.6658, 0.5363], ["Ga", 0.335, 0.9994, 0.5349], ["Ga", 0.1654, 0.1659, 0.5336], ["Ga", 0.3345, 0.5016, 0.5348], ["Ga", 0.4989, 0.8324, 0.5357], ["Ga", 0.499, 0.333, 0.5349], ["Ga", 0.6667, 0.6663, 0.5357], ["Ga", 0.8333, 0.9984, 0.5349], ["Ga", 0.6658, 0.1656, 0.5347], ["Ga", 0.8344, 0.4999, 0.5363], ["Ga", 0.0006, 0.8333, 0.5364], ["Ga", 0.0007, 0.3352, 0.5343], ["N", 0.0, 0.5, 0.5217], ["N", 0.1667, 0.8333, 0.5217], ["N", 0.0, 0.0, 0.5217], ["N", 0.1667, 0.3333, 0.5217], ["N", 0.3333, 0.6667, 0.5217], ["N", 0.3333, 0.1667, 0.5217], ["N", 0.5, 0.5, 0.5217], ["N", 0.6667, 0.8333, 0.5217], ["N", 0.5, 0.0, 0.5217], ["N", 0.6667, 0.3333, 0.5217], ["N", 0.8333, 0.6667, 0.5217], ["N", 0.8333, 0.1667, 0.5217], ["Ga", 0.0, 0.5, 0.4806], ["Ga", 0.1667, 0.8333, 0.4806], ["Ga", 0.0, 0.0, 0.4806], ["Ga", 0.1667, 0.3333, 0.4806], ["Ga", 0.3333, 0.6667, 0.4806], ["Ga", 0.3333, 0.1667, 0.4806], ["Ga", 0.5, 0.5, 0.4806], ["Ga", 0.6667, 0.8333, 0.4806], ["Ga", 0.5, 0.0, 0.4806], ["Ga", 0.6667, 0.3333, 0.4806], ["Ga", 0.8333, 0.6667, 0.4806], ["Ga", 0.8333, 0.1667, 0.4806], ["N", 0.1667, 0.6667, 0.4671], ["N", 0.3333, 1.0, 0.4671], ["N", 0.1667, 0.1667, 0.4671], ["N", 0.3333, 0.5, 0.4671], ["N", 0.5, 0.8333, 0.4671], ["N", 0.5, 0.3333, 0.4671], ["N", 0.6667, 0.6667, 0.4671], ["N", 0.8333, 1.0, 0.4671], ["N", 0.6667, 0.1667, 0.4671], ["N", 0.8333, 0.5, 0.4671], ["N", 0.0, 0.8333, 0.4671], ["N", 1.0, 0.3333, 0.4671], ["Ga", 0.1667, 0.6667, 0.426], ["Ga", 0.3333, 1.0, 0.426], ["Ga", 0.1667, 0.1667, 0.426], ["Ga", 0.3333, 0.5, 0.426], ["Ga", 0.5, 0.8333, 0.426], ["Ga", 0.5, 0.3333, 0.426], ["Ga", 0.6667, 0.6667, 0.426], ["Ga", 0.8333, 1.0, 0.426], ["Ga", 0.6667, 0.1667, 0.426], ["Ga", 0.8333, 0.5, 0.426], ["Ga", 0.0, 0.8333, 0.426], ["Ga", 1.0, 0.3333, 0.426], ["N", 0.0, 0.5, 0.4126], ["N", 0.1667, 0.8333, 0.4126], ["N", 0.0, 0.0, 0.4126], ["N", 0.1667, 0.3333, 0.4126], ["N", 0.3333, 0.6667, 0.4126], ["N", 0.3333, 0.1667, 0.4126], ["N", 0.5, 0.5, 0.4126], ["N", 0.6667, 0.8333, 0.4126], ["N", 0.5, 0.0, 0.4126], ["N", 0.6667, 0.3333, 0.4126], ["N", 0.8333, 0.6667, 0.4126], ["N", 0.8333, 0.1667, 0.4126], ["Ga", 0.0, 0.5, 0.3714], ["Ga", 0.1667, 0.8333, 0.3714], ["Ga", 0.0, 0.0, 0.3714], ["Ga", 0.1667, 0.3333, 0.3714], ["Ga", 0.3333, 0.6667, 0.3714], ["Ga", 0.3333, 0.1667, 0.3714], ["Ga", 0.5, 0.5, 0.3714], ["Ga", 0.6667, 0.8333, 0.3714], ["Ga", 0.5, 0.0, 0.3714], ["Ga", 0.6667, 0.3333, 0.3714], ["Ga", 0.8333, 0.6667, 0.3714], ["Ga", 0.8333, 0.1667, 0.3714], ["N", 0.1667, 0.6667, 0.358], ["N", 0.3333, 1.0, 0.358], ["N", 0.1667, 0.1667, 0.358], ["N", 0.3333, 0.5, 0.358], ["N", 0.5, 0.8333, 0.358], ["N", 0.5, 0.3333, 0.358], ["N", 0.6667, 0.6667, 0.358], ["N", 0.8333, 1.0, 0.358], ["N", 0.6667, 0.1667, 0.358], ["N", 0.8333, 0.5, 0.358], ["N", 0.0, 0.8333, 0.358], ["N", 1.0, 0.3333, 0.358], ["H", 0.3333, 1.0, 0.3365], ["H", 0.1667, 0.1667, 0.3365], ["H", 0.3333, 0.5, 0.3365], ["H", 0.5, 0.8333, 0.3365], ["H", 0.6667, 0.6667, 0.3365], ["H", 0.6667, 0.1667, 0.3365], ["H", 0.8333, 0.5, 0.3365], ["H", 0.0, 0.8333, 0.3365], ["H", 1.0, 0.3333, 0.3365], ["Ga", 0.0039, 0.5046, 0.0025], ["Ga", 0.186, 0.8482, 0.9996], ["Ga", 0.0008, 0.0013, 0.0026], ["Ga", 0.1677, 0.3317, 0.0028], ["Ga", 0.3314, 0.6641, 0.9991], ["Ga", 0.3319, 0.1687, 0.0041], ["Ga", 0.5014, 0.5029, 0.9976], ["Ga", 0.6596, 0.8433, 0.9957], ["Ga", 0.4841, 0.9944, 0.9998], ["Ga", 0.6727, 0.3369, 0.9992], ["Ga", 0.8448, 0.6739, 0.9993], ["Ga", 0.8319, 0.1676, 0.9985], ["N", 0.1692, 0.6718, 0.013], ["N", 0.3349, 0.0113, 0.0184], ["N", 0.1659, 0.1668, 0.0161], ["N", 0.3357, 0.4999, 0.0135], ["N", 0.4946, 0.8318, 0.0134], ["N", 0.5045, 0.338, 0.0117], ["N", 0.6711, 0.6752, 0.0095], ["N", 0.8299, 0.0001, 0.012], ["N", 0.6609, 0.163, 0.0119], ["N", 0.8366, 0.5053, 0.0141], ["N", 0.01, 0.8389, 0.0136], ["N", 0.9989, 0.3331, 0.0137], ["Ga", 0.168, 0.6683, 0.0545], ["Ga", 0.3335, 0.0006, 0.0571], ["Ga", 0.1667, 0.1662, 0.0562], ["Ga", 0.3344, 0.5007, 0.0545], ["Ga", 0.4996, 0.8331, 0.0541], ["Ga", 0.5014, 0.3345, 0.0542], ["Ga", 0.6674, 0.6687, 0.0529], ["Ga", 0.8315, 0.9995, 0.054], ["Ga", 0.6649, 0.1655, 0.0537], ["Ga", 0.8336, 0.501, 0.055], ["Ga", 0.0022, 0.8339, 0.0546], ["Ga", 0.9992, 0.3324, 0.0549], ["N", 0.0, 0.5, 0.068], ["N", 0.1667, 0.8333, 0.068], ["N", 0.0, 0.0, 0.068], ["N", 0.1667, 0.3333, 0.068], ["N", 0.3333, 0.6667, 0.068], ["N", 0.3333, 0.1667, 0.068], ["N", 0.5, 0.5, 0.068], ["N", 0.6667, 0.8333, 0.068], ["N", 0.5, 0.0, 0.068], ["N", 0.6667, 0.3333, 0.068], ["N", 0.8333, 0.6667, 0.068], ["N", 0.8333, 0.1667, 0.068], ["Ga", 0.0, 0.5, 0.1092], ["Ga", 0.1667, 0.8333, 0.1092], ["Ga", 0.0, 0.0, 0.1092], ["Ga", 0.1667, 0.3333, 0.1092], ["Ga", 0.3333, 0.6667, 0.1092], ["Ga", 0.3333, 0.1667, 0.1092], ["Ga", 0.5, 0.5, 0.1092], ["Ga", 0.6667, 0.8333, 0.1092], ["Ga", 0.5, 0.0, 0.1092], ["Ga", 0.6667, 0.3333, 0.1092], ["Ga", 0.8333, 0.6667, 0.1092], ["Ga", 0.8333, 0.1667, 0.1092], ["N", 0.1667, 0.6667, 0.1226], ["N", 0.3333, 1.0, 0.1226], ["N", 0.1667, 0.1667, 0.1226], ["N", 0.3333, 0.5, 0.1226], ["N", 0.5, 0.8333, 0.1226], ["N", 0.5, 0.3333, 0.1226], ["N", 0.6667, 0.6667, 0.1226], ["N", 0.8333, 1.0, 0.1226], ["N", 0.6667, 0.1667, 0.1226], ["N", 0.8333, 0.5, 0.1226], ["N", 0.0, 0.8333, 0.1226], ["N", 1.0, 0.3333, 0.1226], ["Ga", 0.1667, 0.6667, 0.1638], ["Ga", 0.3333, 1.0, 0.1638], ["Ga", 0.1667, 0.1667, 0.1638], ["Ga", 0.3333, 0.5, 0.1638], ["Ga", 0.5, 0.8333, 0.1638], ["Ga", 0.5, 0.3333, 0.1638], ["Ga", 0.6667, 0.6667, 0.1638], ["Ga", 0.8333, 1.0, 0.1638], ["Ga", 0.6667, 0.1667, 0.1638], ["Ga", 0.8333, 0.5, 0.1638], ["Ga", 0.0, 0.8333, 0.1638], ["Ga", 1.0, 0.3333, 0.1638], ["N", 0.0, 0.5, 0.1772], ["N", 0.1667, 0.8333, 0.1772], ["N", 0.0, 0.0, 0.1772], ["N", 0.1667, 0.3333, 0.1772], ["N", 0.3333, 0.6667, 0.1772], ["N", 0.3333, 0.1667, 0.1772], ["N", 0.5, 0.5, 0.1772], ["N", 0.6667, 0.8333, 0.1772], ["N", 0.5, 0.0, 0.1772], ["N", 0.6667, 0.3333, 0.1772], ["N", 0.8333, 0.6667, 0.1772], ["N", 0.8333, 0.1667, 0.1772], ["Ga", 0.0, 0.5, 0.2184], ["Ga", 0.1667, 0.8333, 0.2184], ["Ga", 0.0, 0.0, 0.2184], ["Ga", 0.1667, 0.3333, 0.2184], ["Ga", 0.3333, 0.6667, 0.2184], ["Ga", 0.3333, 0.1667, 0.2184], ["Ga", 0.5, 0.5, 0.2184], ["Ga", 0.6667, 0.8333, 0.2184], ["Ga", 0.5, 0.0, 0.2184], ["Ga", 0.6667, 0.3333, 0.2184], ["Ga", 0.8333, 0.6667, 0.2184], ["Ga", 0.8333, 0.1667, 0.2184], ["N", 0.1667, 0.6667, 0.2318], ["N", 0.3333, 1.0, 0.2318], ["N", 0.1667, 0.1667, 0.2318], ["N", 0.3333, 0.5, 0.2318], ["N", 0.5, 0.8333, 0.2318], ["N", 0.5, 0.3333, 0.2318], ["N", 0.6667, 0.6667, 0.2318], ["N", 0.8333, 1.0, 0.2318], ["N", 0.6667, 0.1667, 0.2318], ["N", 0.8333, 0.5, 0.2318], ["N", 0.0, 0.8333, 0.2318], ["N", 1.0, 0.3333, 0.2318], ["H", 0.3333, 1.0, 0.2533], ["H", 0.1667, 0.1667, 0.2533], ["H", 0.3333, 0.5, 0.2533], ["H", 0.5, 0.8333, 0.2533], ["H", 0.6667, 0.6667, 0.2533], ["H", 0.6667, 0.1667, 0.2533], ["H", 0.8333, 0.5, 0.2533], ["H", 0.0, 0.8333, 0.2533], ["H", 1.0, 0.3333, 0.2533], ["O", 0.074, 0.8925, 0.7595], ["N", 0.1417, 0.1608, 0.9184], ["N", 0.5325, 0.5103, 0.7998], ["N", 0.4939, 0.1339, 0.9347], ["N", 0.7596, 0.1957, 0.7464], ["N", 0.9757, 0.028, 0.6317], ["O", 0.5136, 0.653, 0.9231], ["P", 0.0128, 0.523, 0.6603], ["Si", 0.3137, 0.32, 0.8505], ["N", 0.0123, 0.2457, 0.7687], ["P", 0.5626, 0.5471, 0.9324], ["O", 0.8223, 0.0082, 0.9148], ["P", 0.3454, 0.0285, 0.9464], ["O", 0.4776, 0.8822, 0.8106], ["O", 0.6485, 0.3506, 0.7657], ["N", 0.5396, 0.6286, 0.6743], ["P", 0.5379, 0.127, 0.9022], ["O", 0.7391, 0.0516, 0.7943], ["O", 0.4152, 0.9988, 0.8874], ["Si", 0.5505, 0.3866, 0.8193], ["Si", 0.6956, 0.834, 0.7479], ["P", 0.1891, 0.0527, 0.7595], ["Si", 0.4298, 0.5546, 0.6475], ["Si", 0.3617, 0.4795, 0.7962], ["O", 0.7972, 0.6625, 0.6297], ["O", 0.2926, 0.9658, 0.8225], ["O", 0.9658, 0.6343, 0.8383], ["O", 0.6202, 0.2056, 0.675], ["O", 0.366, 0.6253, 0.7965], ["O", 0.882, 0.3793, 0.6709], ["O", 0.4773, 0.47, 0.959], ["O", 0.5376, 0.8599, 0.6766], ["N", 0.3583, 0.6608, 0.7083], ["O", 0.2508, 0.827, 0.6249], ["P", 0.8053, 0.5721, 0.8408], ["Si", 0.1272, 0.2821, 0.9019], ["P", 0.9937, 0.4001, 0.8969], ["Si", 0.6745, 0.676, 0.799], ["P", 0.7973, 0.0859, 0.8889], ["N", 0.7484, 0.5384, 0.8712], ["O", 0.0263, 0.499, 0.8719], ["O", 0.019, 0.0202, 0.9634], ["O", 0.2488, 0.1526, 0.8425], ["N", 0.6746, 0.0978, 0.9081], ["N", 0.598, 0.2644, 0.8839], ["P", 0.6107, 0.9026, 0.7968], ["Si", 0.7386, 0.3676, 0.6821], ["N", 0.3214, 0.6398, 0.9596], ["P", 0.1466, 0.2843, 0.7514], ["N", 0.3395, 0.9254, 0.9703], ["N", 0.5369, 0.4437, 0.9081], ["O", 0.3923, 0.0738, 0.6535], ["O", 0.7305, 0.3743, 0.7166], ["Si", 0.4653, 0.7541, 0.9396], ["Si", 0.2363, 0.7169, 0.7005], ["P", 0.9055, 0.1125, 0.6459], ["O", 0.2144, 0.1822, 0.663], ["N", 0.7194, 0.6425, 0.9446], ["N", 0.4909, 0.3907, 0.853], ["O", 0.8399, 0.753, 0.6801], ["O", 0.7637, 0.0232, 0.861], ["N", 0.1252, 0.5536, 0.6862], ["N", 0.9556, 0.2419, 0.8886], ["O", 0.1565, 0.6838, 0.9232], ["Si", 0.3102, 0.7344, 0.8041], ["O", 0.2196, 0.6631, 0.8329], ["Si", 0.8454, 0.1294, 0.7643], ["N", 0.5715, 0.0197, 0.6334], ["O", 0.2342, 0.9395, 0.924], ["O", 0.8779, 0.3992, 0.9157], ["Si", 0.1236, 0.0378, 0.6444], ["O", 0.8724, 0.1915, 0.6237], ["P", 0.8394, 0.6511, 0.6604], ["O", 0.7184, 0.4899, 0.6696], ["Si", 0.8566, 0.3481, 0.9495], ["Si", 0.1061, 0.6535, 0.8549], ["P", 0.1808, 0.2968, 0.6545], ["O", 0.8272, 0.9893, 0.7481], ["O", 0.1697, 0.7621, 0.7254], ["O", 0.2789, 0.1265, 0.9613], ["N", 0.2836, 0.4351, 0.6701], ["O", 0.4505, 0.2249, 0.8088], ["O", 0.4756, 0.4673, 0.6276], ["Si", 0.7236, 0.0375, 0.9384], ["Si", 0.2311, 0.4899, 0.6984], ["O", 0.2077, 0.1016, 0.792], ["Si", 0.1969, 0.84, 0.7554], ["O", 0.9517, 0.7126, 0.9641], ["O", 0.1849, 0.3151, 0.6234], ["O", 0.2797, 0.3837, 0.8229], ["O", 0.3715, 0.6396, 0.6297], ["P", 0.6396, 0.937, 0.6507], ["N", 0.827, 0.1851, 0.9582], ["N", 0.1721, 0.1596, 0.7416], ["O", 0.0522, 0.4883, 0.6315], ["O", 0.7894, 0.6821, 0.8217], ["O", 0.7457, 0.382, 0.9631], ["O", 0.9489, 0.7696, 0.911], ["O", 0.1295, 0.9211, 0.663], ["O", 0.2356, 0.3411, 0.8761], ["O", 0.3049, 0.8434, 0.6792], ["P", 0.5479, 0.1416, 0.6463], ["O", 0.3098, 0.0214, 0.7519], ["O", 0.6539, 0.8047, 0.8118], ["O", 0.0212, 0.4764, 0.9617], ["N", 0.226, 0.7578, 0.7795], ["O", 0.4114, 0.8141, 0.9145], ["O", 0.5734, 0.8479, 0.7659], ["O", 0.1846, 0.7815, 0.8758], ["P", 0.145, 0.1503, 0.9504], ["O", 0.2842, 0.3942, 0.7677], ["Si", 0.2782, 0.8364, 0.9046], ["P", 0.7114, 0.3008, 0.7452], ["P", 0.8746, 0.7099, 0.937], ["O", 0.1627, 0.3735, 0.7233], ["O", 0.0256, 0.2359, 0.6652], ["P", 0.5959, 0.4069, 0.8812], ["Si", 0.2623, 0.906, 0.6535], ["O", 0.7226, 0.7254, 0.7665], ["O", 0.6278, 0.7817, 0.7176], ["O", 0.7186, 0.4363, 0.8215], ["O", 0.6496, 0.8411, 0.6289], ["O", 0.2106, 0.0492, 0.6165], ["N", 0.6129, 0.8882, 0.9572], ["O", 0.1744, 0.2858, 0.9654], ["P", 0.3011, 0.0989, 0.8175], ["P", 0.5166, 0.7243, 0.6936], ["N", 0.9806, 0.6431, 0.6593], ["Si", 0.1708, 0.5686, 0.9407], ["N", 0.1313, 0.4343, 0.9159], ["N", 0.7805, 0.0339, 0.6667], ["O", 0.5938, 0.2621, 0.626]]}, "structure_after_r2scan": {"lattice_angstrom": [[9.567, 5.524, 0.0], [-9.567, 5.524, 0.0], [0.0, 0.0, 47.572]], "sites_fractional": [["Ga", 0.0047, 0.4966, 0.5928], ["Ga", 0.1749, 0.8353, 0.5904], ["Ga", 0.9996, 0.0018, 0.5908], ["Ga", 0.1679, 0.3322, 0.5852], ["Ga", 0.3328, 0.6602, 0.5927], ["Ga", 0.3221, 0.1562, 0.5871], ["Ga", 0.495, 0.4932, 0.5899], ["Ga", 0.6634, 0.8281, 0.5897], ["Ga", 0.5054, 0.9941, 0.5908], ["Ga", 0.6564, 0.3216, 0.589], ["Ga", 0.8306, 0.6626, 0.592], ["Ga", 0.8367, 0.1655, 0.5859], ["N", 0.1663, 0.6609, 0.5774], ["N", 0.3428, 0.9987, 0.5756], ["N", 0.1603, 0.1636, 0.5734], ["N", 0.3339, 0.4994, 0.575], ["N", 0.497, 0.8274, 0.5769], ["N", 0.4936, 0.3264, 0.576], ["N", 0.6651, 0.6623, 0.5771], ["N", 0.83, 0.9935, 0.5758], ["N", 0.6673, 0.1623, 0.5757], ["N", 0.8312, 0.4925, 0.5797], ["N", 0.0003, 0.8303, 0.5786], ["N", 0.0017, 0.3358, 0.5752], ["Ga", 0.167, 0.6652, 0.5363], ["Ga", 0.3351, 0.9994, 0.5351], ["Ga", 0.1654, 0.1658, 0.5337], ["Ga", 0.3343, 0.5014, 0.5349], ["Ga", 0.4988, 0.8323, 0.5358], ["Ga", 0.4987, 0.3329, 0.5351], ["Ga", 0.6666, 0.6663, 0.5358], ["Ga", 0.8331, 0.9983, 0.535], ["Ga", 0.6656, 0.1655, 0.5349], ["Ga", 0.8341, 0.4995, 0.5366], ["Ga", 0.0002, 0.8331, 0.5365], ["Ga", 0.0007, 0.3352, 0.5346], ["N", 0.0, 0.5, 0.5217], ["N", 0.1667, 0.8333, 0.5217], ["N", 0.0, 0.0, 0.5217], ["N", 0.1667, 0.3333, 0.5217], ["N", 0.3333, 0.6667, 0.5217], ["N", 0.3333, 0.1667, 0.5217], ["N", 0.5, 0.5, 0.5217], ["N", 0.6667, 0.8333, 0.5217], ["N", 0.5, 0.0, 0.5217], ["N", 0.6667, 0.3333, 0.5217], ["N", 0.8333, 0.6667, 0.5217], ["N", 0.8333, 0.1667, 0.5217], ["Ga", 0.0, 0.5, 0.4806], ["Ga", 0.1667, 0.8333, 0.4806], ["Ga", 0.0, 0.0, 0.4806], ["Ga", 0.1667, 0.3333, 0.4806], ["Ga", 0.3333, 0.6667, 0.4806], ["Ga", 0.3333, 0.1667, 0.4806], ["Ga", 0.5, 0.5, 0.4806], ["Ga", 0.6667, 0.8333, 0.4806], ["Ga", 0.5, 0.0, 0.4806], ["Ga", 0.6667, 0.3333, 0.4806], ["Ga", 0.8333, 0.6667, 0.4806], ["Ga", 0.8333, 0.1667, 0.4806], ["N", 0.1667, 0.6667, 0.4671], ["N", 0.3333, 1.0, 0.4671], ["N", 0.1667, 0.1667, 0.4671], ["N", 0.3333, 0.5, 0.4671], ["N", 0.5, 0.8333, 0.4671], ["N", 0.5, 0.3333, 0.4671], ["N", 0.6667, 0.6667, 0.4671], ["N", 0.8333, 1.0, 0.4671], ["N", 0.6667, 0.1667, 0.4671], ["N", 0.8333, 0.5, 0.4671], ["N", 0.0, 0.8333, 0.4671], ["N", 1.0, 0.3333, 0.4671], ["Ga", 0.1667, 0.6667, 0.426], ["Ga", 0.3333, 1.0, 0.426], ["Ga", 0.1667, 0.1667, 0.426], ["Ga", 0.3333, 0.5, 0.426], ["Ga", 0.5, 0.8333, 0.426], ["Ga", 0.5, 0.3333, 0.426], ["Ga", 0.6667, 0.6667, 0.426], ["Ga", 0.8333, 1.0, 0.426], ["Ga", 0.6667, 0.1667, 0.426], ["Ga", 0.8333, 0.5, 0.426], ["Ga", 0.0, 0.8333, 0.426], ["Ga", 1.0, 0.3333, 0.426], ["N", 0.0, 0.5, 0.4126], ["N", 0.1667, 0.8333, 0.4126], ["N", 0.0, 0.0, 0.4126], ["N", 0.1667, 0.3333, 0.4126], ["N", 0.3333, 0.6667, 0.4126], ["N", 0.3333, 0.1667, 0.4126], ["N", 0.5, 0.5, 0.4126], ["N", 0.6667, 0.8333, 0.4126], ["N", 0.5, 0.0, 0.4126], ["N", 0.6667, 0.3333, 0.4126], ["N", 0.8333, 0.6667, 0.4126], ["N", 0.8333, 0.1667, 0.4126], ["Ga", 0.0, 0.5, 0.3714], ["Ga", 0.1667, 0.8333, 0.3714], ["Ga", 0.0, 0.0, 0.3714], ["Ga", 0.1667, 0.3333, 0.3714], ["Ga", 0.3333, 0.6667, 0.3714], ["Ga", 0.3333, 0.1667, 0.3714], ["Ga", 0.5, 0.5, 0.3714], ["Ga", 0.6667, 0.8333, 0.3714], ["Ga", 0.5, 0.0, 0.3714], ["Ga", 0.6667, 0.3333, 0.3714], ["Ga", 0.8333, 0.6667, 0.3714], ["Ga", 0.8333, 0.1667, 0.3714], ["N", 0.1667, 0.6667, 0.358], ["N", 0.3333, 1.0, 0.358], ["N", 0.1667, 0.1667, 0.358], ["N", 0.3333, 0.5, 0.358], ["N", 0.5, 0.8333, 0.358], ["N", 0.5, 0.3333, 0.358], ["N", 0.6667, 0.6667, 0.358], ["N", 0.8333, 1.0, 0.358], ["N", 0.6667, 0.1667, 0.358], ["N", 0.8333, 0.5, 0.358], ["N", 0.0, 0.8333, 0.358], ["N", 1.0, 0.3333, 0.358], ["H", 0.3333, 1.0, 0.3365], ["H", 0.1667, 0.1667, 0.3365], ["H", 0.3333, 0.5, 0.3365], ["H", 0.5, 0.8333, 0.3365], ["H", 0.6667, 0.6667, 0.3365], ["H", 0.6667, 0.1667, 0.3365], ["H", 0.8333, 0.5, 0.3365], ["H", 0.0, 0.8333, 0.3365], ["H", 1.0, 0.3333, 0.3365], ["Ga", 0.0043, 0.5047, 0.002], ["Ga", 0.1856, 0.8473, 0.9993], ["Ga", 0.001, 0.0012, 0.0025], ["Ga", 0.1675, 0.3313, 0.0025], ["Ga", 0.332, 0.6636, 0.9988], ["Ga", 0.332, 0.1681, 0.0036], ["Ga", 0.5016, 0.5023, 0.9973], ["Ga", 0.6598, 0.8435, 0.9956], ["Ga", 0.4833, 0.9934, 0.9995], ["Ga", 0.6735, 0.3366, 0.9989], ["Ga", 0.8446, 0.6737, 0.9989], ["Ga", 0.8318, 0.1673, 0.9983], ["N", 0.1697, 0.6715, 0.0129], ["N", 0.3348, 0.0111, 0.0183], ["N", 0.1665, 0.1668, 0.0161], ["N", 0.3359, 0.4992, 0.0134], ["N", 0.4947, 0.8317, 0.0133], ["N", 0.505, 0.3375, 0.0116], ["N", 0.6713, 0.6749, 0.0095], ["N", 0.8303, 0.0003, 0.0121], ["N", 0.6609, 0.1625, 0.0118], ["N", 0.8374, 0.5057, 0.0139], ["N", 0.0097, 0.8388, 0.0135], ["N", 0.9991, 0.3334, 0.0136], ["Ga", 0.1679, 0.6682, 0.0543], ["Ga", 0.3335, 0.0008, 0.057], ["Ga", 0.1668, 0.1664, 0.0561], ["Ga", 0.3344, 0.5006, 0.0543], ["Ga", 0.4994, 0.8331, 0.054], ["Ga", 0.5013, 0.3344, 0.054], ["Ga", 0.6674, 0.6687, 0.0527], ["Ga", 0.8315, 0.9996, 0.0539], ["Ga", 0.6647, 0.1653, 0.0535], ["Ga", 0.8337, 0.5012, 0.0547], ["Ga", 0.0021, 0.8339, 0.0544], ["Ga", 0.9993, 0.3326, 0.0547], ["N", 0.0, 0.5, 0.068], ["N", 0.1667, 0.8333, 0.068], ["N", 0.0, 0.0, 0.068], ["N", 0.1667, 0.3333, 0.068], ["N", 0.3333, 0.6667, 0.068], ["N", 0.3333, 0.1667, 0.068], ["N", 0.5, 0.5, 0.068], ["N", 0.6667, 0.8333, 0.068], ["N", 0.5, 0.0, 0.068], ["N", 0.6667, 0.3333, 0.068], ["N", 0.8333, 0.6667, 0.068], ["N", 0.8333, 0.1667, 0.068], ["Ga", 0.0, 0.5, 0.1092], ["Ga", 0.1667, 0.8333, 0.1092], ["Ga", 0.0, 0.0, 0.1092], ["Ga", 0.1667, 0.3333, 0.1092], ["Ga", 0.3333, 0.6667, 0.1092], ["Ga", 0.3333, 0.1667, 0.1092], ["Ga", 0.5, 0.5, 0.1092], ["Ga", 0.6667, 0.8333, 0.1092], ["Ga", 0.5, 0.0, 0.1092], ["Ga", 0.6667, 0.3333, 0.1092], ["Ga", 0.8333, 0.6667, 0.1092], ["Ga", 0.8333, 0.1667, 0.1092], ["N", 0.1667, 0.6667, 0.1226], ["N", 0.3333, 1.0, 0.1226], ["N", 0.1667, 0.1667, 0.1226], ["N", 0.3333, 0.5, 0.1226], ["N", 0.5, 0.8333, 0.1226], ["N", 0.5, 0.3333, 0.1226], ["N", 0.6667, 0.6667, 0.1226], ["N", 0.8333, 1.0, 0.1226], ["N", 0.6667, 0.1667, 0.1226], ["N", 0.8333, 0.5, 0.1226], ["N", 0.0, 0.8333, 0.1226], ["N", 1.0, 0.3333, 0.1226], ["Ga", 0.1667, 0.6667, 0.1638], ["Ga", 0.3333, 1.0, 0.1638], ["Ga", 0.1667, 0.1667, 0.1638], ["Ga", 0.3333, 0.5, 0.1638], ["Ga", 0.5, 0.8333, 0.1638], ["Ga", 0.5, 0.3333, 0.1638], ["Ga", 0.6667, 0.6667, 0.1638], ["Ga", 0.8333, 1.0, 0.1638], ["Ga", 0.6667, 0.1667, 0.1638], ["Ga", 0.8333, 0.5, 0.1638], ["Ga", 0.0, 0.8333, 0.1638], ["Ga", 1.0, 0.3333, 0.1638], ["N", 0.0, 0.5, 0.1772], ["N", 0.1667, 0.8333, 0.1772], ["N", 0.0, 0.0, 0.1772], ["N", 0.1667, 0.3333, 0.1772], ["N", 0.3333, 0.6667, 0.1772], ["N", 0.3333, 0.1667, 0.1772], ["N", 0.5, 0.5, 0.1772], ["N", 0.6667, 0.8333, 0.1772], ["N", 0.5, 0.0, 0.1772], ["N", 0.6667, 0.3333, 0.1772], ["N", 0.8333, 0.6667, 0.1772], ["N", 0.8333, 0.1667, 0.1772], ["Ga", 0.0, 0.5, 0.2184], ["Ga", 0.1667, 0.8333, 0.2184], ["Ga", 0.0, 0.0, 0.2184], ["Ga", 0.1667, 0.3333, 0.2184], ["Ga", 0.3333, 0.6667, 0.2184], ["Ga", 0.3333, 0.1667, 0.2184], ["Ga", 0.5, 0.5, 0.2184], ["Ga", 0.6667, 0.8333, 0.2184], ["Ga", 0.5, 0.0, 0.2184], ["Ga", 0.6667, 0.3333, 0.2184], ["Ga", 0.8333, 0.6667, 0.2184], ["Ga", 0.8333, 0.1667, 0.2184], ["N", 0.1667, 0.6667, 0.2318], ["N", 0.3333, 1.0, 0.2318], ["N", 0.1667, 0.1667, 0.2318], ["N", 0.3333, 0.5, 0.2318], ["N", 0.5, 0.8333, 0.2318], ["N", 0.5, 0.3333, 0.2318], ["N", 0.6667, 0.6667, 0.2318], ["N", 0.8333, 1.0, 0.2318], ["N", 0.6667, 0.1667, 0.2318], ["N", 0.8333, 0.5, 0.2318], ["N", 0.0, 0.8333, 0.2318], ["N", 1.0, 0.3333, 0.2318], ["H", 0.3333, 1.0, 0.2533], ["H", 0.1667, 0.1667, 0.2533], ["H", 0.3333, 0.5, 0.2533], ["H", 0.5, 0.8333, 0.2533], ["H", 0.6667, 0.6667, 0.2533], ["H", 0.6667, 0.1667, 0.2533], ["H", 0.8333, 0.5, 0.2533], ["H", 0.0, 0.8333, 0.2533], ["H", 1.0, 0.3333, 0.2533], ["O", 0.0747, 0.8869, 0.7606], ["N", 0.1439, 0.1599, 0.9183], ["N", 0.534, 0.5058, 0.7995], ["N", 0.4931, 0.132, 0.9347], ["N", 0.7663, 0.1933, 0.744], ["N", 0.9724, 0.0256, 0.6318], ["O", 0.5185, 0.6547, 0.9232], ["P", 0.0052, 0.5146, 0.6616], ["Si", 0.3145, 0.315, 0.8504], ["N", 0.0129, 0.2377, 0.7686], ["P", 0.5636, 0.5464, 0.9324], ["O", 0.8209, 0.005, 0.9143], ["P", 0.3446, 0.0263, 0.9462], ["O", 0.4774, 0.8775, 0.8098], ["O", 0.6583, 0.346, 0.7672], ["N", 0.5358, 0.6244, 0.6737], ["P", 0.5381, 0.1261, 0.9022], ["O", 0.7361, 0.0472, 0.7931], ["O", 0.4148, 0.998, 0.8876], ["Si", 0.5524, 0.3833, 0.8194], ["Si", 0.6948, 0.8273, 0.7474], ["P", 0.1905, 0.0467, 0.7603], ["Si", 0.4243, 0.5496, 0.6474], ["Si", 0.3629, 0.4739, 0.7961], ["O", 0.7995, 0.6572, 0.6298], ["O", 0.2947, 0.9609, 0.8223], ["O", 0.9676, 0.6333, 0.8382], ["O", 0.6135, 0.1994, 0.6745], ["O", 0.3678, 0.6198, 0.797], ["O", 0.8741, 0.3708, 0.6717], ["O", 0.4762, 0.47, 0.9589], ["O", 0.5331, 0.854, 0.6767], ["N", 0.3541, 0.6542, 0.7081], ["O", 0.2414, 0.8206, 0.6248], ["P", 0.8067, 0.57, 0.8407], ["Si", 0.1273, 0.2793, 0.9016], ["P", 0.9942, 0.3975, 0.8967], ["Si", 0.6752, 0.672, 0.7987], ["P", 0.7958, 0.0832, 0.8886], ["N", 0.7497, 0.5356, 0.871], ["O", 0.0267, 0.496, 0.8717], ["O", 0.0187, 0.0196, 0.9635], ["O", 0.2511, 0.1471, 0.843], ["N", 0.674, 0.0957, 0.9079], ["N", 0.6001, 0.264, 0.8844], ["P", 0.6101, 0.8975, 0.796], ["Si", 0.7304, 0.3601, 0.6826], ["N", 0.3231, 0.6394, 0.9594], ["P", 0.1482, 0.2773, 0.7517], ["N", 0.3385, 0.9238, 0.9703], ["N", 0.5394, 0.445, 0.9079], ["O", 0.3838, 0.0631, 0.6545], ["O", 0.7165, 0.3649, 0.7167], ["Si", 0.4669, 0.7536, 0.9393], ["Si", 0.2297, 0.7081, 0.7009], ["P", 0.9004, 0.1085, 0.6461], ["O", 0.2092, 0.1778, 0.6631], ["N", 0.7198, 0.6386, 0.9457], ["N", 0.4919, 0.3873, 0.8531], ["O", 0.8311, 0.7454, 0.6802], ["O", 0.762, 0.0215, 0.8607], ["N", 0.1184, 0.5434, 0.6872], ["N", 0.9549, 0.2391, 0.8888], ["O", 0.1573, 0.6824, 0.9229], ["Si", 0.3107, 0.7284, 0.8041], ["O", 0.221, 0.6588, 0.833], ["Si", 0.846, 0.1237, 0.7633], ["N", 0.5651, 0.013, 0.6333], ["O", 0.2336, 0.9372, 0.924], ["O", 0.8795, 0.3976, 0.9156], ["Si", 0.1196, 0.034, 0.6445], ["O", 0.8672, 0.1871, 0.6239], ["P", 0.834, 0.6439, 0.661], ["O", 0.7118, 0.4814, 0.6689], ["Si", 0.8593, 0.3463, 0.9493], ["Si", 0.1074, 0.6509, 0.8548], ["P", 0.1755, 0.2922, 0.6545], ["O", 0.8256, 0.9825, 0.7472], ["O", 0.167, 0.7596, 0.7253], ["O", 0.2786, 0.1243, 0.9614], ["N", 0.2783, 0.4307, 0.6699], ["O", 0.453, 0.2211, 0.8091], ["O", 0.47, 0.4624, 0.6273], ["Si", 0.7244, 0.0359, 0.938], ["Si", 0.2271, 0.4822, 0.6989], ["O", 0.2107, 0.0982, 0.7923], ["Si", 0.1964, 0.8336, 0.756], ["O", 0.9548, 0.7134, 0.964], ["O", 0.1801, 0.3121, 0.6234], ["O", 0.2807, 0.3752, 0.8224], ["O", 0.3661, 0.6348, 0.6294], ["P", 0.634, 0.9305, 0.6508], ["N", 0.8292, 0.1832, 0.9579], ["N", 0.1744, 0.1531, 0.742], ["O", 0.043, 0.4832, 0.6322], ["O", 0.7905, 0.6799, 0.8216], ["O", 0.7489, 0.38, 0.9631], ["O", 0.9459, 0.768, 0.911], ["O", 0.1216, 0.9148, 0.6629], ["O", 0.234, 0.3366, 0.8755], ["O", 0.296, 0.8299, 0.6786], ["P", 0.5381, 0.1328, 0.6464], ["O", 0.3102, 0.0137, 0.7526], ["O", 0.6549, 0.8014, 0.8112], ["O", 0.0239, 0.475, 0.9615], ["N", 0.224, 0.7466, 0.7791], ["O", 0.4118, 0.8115, 0.9142], ["O", 0.5723, 0.8413, 0.7652], ["O", 0.1856, 0.779, 0.8757], ["P", 0.1446, 0.1489, 0.9503], ["O", 0.2857, 0.3902, 0.7674], ["Si", 0.2794, 0.8357, 0.9044], ["P", 0.7138, 0.2954, 0.7453], ["P", 0.8746, 0.7075, 0.9372], ["O", 0.1629, 0.3639, 0.7232], ["O", 0.0202, 0.2308, 0.6654], ["P", 0.5977, 0.4062, 0.8812], ["Si", 0.2523, 0.8959, 0.6538], ["O", 0.7225, 0.7199, 0.7661], ["O", 0.6238, 0.7734, 0.7174], ["O", 0.7209, 0.4339, 0.8216], ["O", 0.6454, 0.8364, 0.6288], ["O", 0.2074, 0.0473, 0.6166], ["N", 0.6136, 0.8876, 0.9571], ["O", 0.1742, 0.2845, 0.9653], ["P", 0.3038, 0.0947, 0.8179], ["P", 0.5124, 0.7178, 0.6936], ["N", 0.9762, 0.6372, 0.6618], ["Si", 0.1731, 0.5673, 0.9401], ["N", 0.133, 0.4331, 0.9154], ["N", 0.7748, 0.0281, 0.6666], ["O", 0.5767, 0.2492, 0.6253]]}, "definitions": "The barrier for holes is the channel's valence edge less the insulator's, and that for electrons is the insulator's conduction edge less the channel's. By our own rule, the glass's valence edge passes over one filled level for every 20 anions, which in oxides usually puts it 0.2 to 0.7 eV under the highest, and with nitrogen can put it further. Its conduction edge passes over up to as many empty levels that are spread over fewer than ten atoms.", "run_times": ["r²SCAN and HSE06 on the channel's crystal (4 atoms): 11 s on 16 vCPUs (Intel Xeon).", "melt, quench and vibrations of the glass with PET-MAD, 6 runs (118 atoms): 1,378 to 2,872 s each on 4 vCPUs (AMD EPYC, Intel Xeon).", "r²SCAN relaxation of the glass in the DFT code, 5 runs (118 atoms): 249 to 3,296 s each on 16 vCPUs (Intel Xeon).", "levels of the glass in the DFT code, once with HSE06 and twice with dielectric-dependent PBE0, 5 runs (118 atoms): 300 to 547 s each on 16 vCPUs (Intel Xeon).", "r²SCAN relaxation of the glass in the DFT code, with no result: 556 s on 16 vCPUs (Intel Xeon).", "melt and quench of the insulator on the channel with PET-MAD, 10 runs (300 atoms): 819 to 1,888 s each on 16 vCPUs (AMD EPYC, Intel Xeon).", "r²SCAN relaxation of the stack in the DFT code, 10 runs (390 atoms): 415 to 1,320 s each on 16 vCPUs (Intel Xeon)."]}